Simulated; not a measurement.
{"step": "Al(CH3)Cl2* → Al(CH3)Cl* + Cl*", "face": "CoAl(110)", "about": "Part of a network of reactions for the thermal atomic layer deposition of CoAl on itself. The slab was cut from the crystal at rev-vdW-DF2's lattice (a = 2.839 Å), and is 6.2 Å thick, with its lowest 50% of atoms held and Al and Co outermost. It's the face that NiAl and RhAl have lowest in rev-vdW-DF2, and its surface energy is 5% above that of CoAl's own lowest, (210), at the middle of the film's range of chemical potentials. In rev-vdW-DF2's tests of this slab with Cl, CO and an adatom, a finer k-mesh than the energies' moved an energy of adsorption by up to 0.02 eV (0.8%), a wider cell (where the site was the same) by 0.006 eV (0.3%), and more held layers by 0.04 eV (1.9%), where the percentages are of those energies' mean size. The clean slab has no moment in rev-vdW-DF2, but r²SCAN+rVV10 has a magnetic state that is 41 meV an atom lower, which isn't used.", "method": "Plane-wave PAW DFT in our DFT code. rev-vdW-DF2 made the structures and vibrations, from starts that learned potentials proposed, and r²SCAN+rVV10, optB88-vdW and RPBE are single points on those structures. optB88-vdW is close kin to rev-vdW-DF2, so their agreement shows little, and RPBE has no dispersion, so it binds large fragments too weakly. A star marks what is adsorbed. Each fragment is alone in its cell on a clean face, where a film that grows is crowded and rough. Energies are electronic, with no zero-point energy unless they say so. The slab is Al32Co32, with its lowest 32 atoms held, in a cell of 0.91 nm² by 25 Å, with a dipole correction. Its k-mesh is 2×2 shifted for structures and 3×3 shifted for energies, which are extrapolated from a Gaussian smearing of 0.2 eV. Each energy had a search for lower electronic states. rev-vdW-DF2's also tested for a magnet, and the other methods have spin only where it found one. Wavenumbers are with the slab held still, so by the reduced mass the stretch of a bond to one of its atoms is too low, by up to about half where that atom is much the lighter. Reactants and products are each at their lowest found, and apart, from runs that aren't among those timed here. Free molecules and solids were relaxed in rev-vdW-DF2 too, in cells and meshes of their own, and each method has one cutoff for them and the slab. Atoms count as bonded within 1.22 times the sum of their covalent radii plus 0.1 Å, and hollows of different stacking aren't told apart.", "search": "The learned potential PET-MAD began 36 scans and 80 guesses with the bonds half made, and refined the lowest. Another learned potential climbed from 32 copies of the lowest tops. DFT tried 4 of the lowest paths, and a lower one may exist. Moves between sites and conformers are taken to be faster than the step. One calculator jumped between all these structures, which is the likely cause of any warning on its trajectory's energy.", "known_errors": ["Against 15 barriers of small molecules on Ru, Rh, Ir and NiAl, derived from measurements (three are those of functionals that match molecular beams, one of them RPBE), the mean absolute error was 0.41 eV (46% of the mean size) in rev-vdW-DF2, 0.50 (55%) in r²SCAN+rVV10, 0.35 (39%) in optB88-vdW and 0.16 (18%) in RPBE. On average rev-vdW-DF2 put the 7 from the gas 0.56 eV (77%) too low, the 5 splittings on the surface 0.29 eV (31%) too low and the 3 recombinations 0.28 eV (22%) too high. In rev-vdW-DF2, 29 differences between them of over 0.2 eV (0.87 on average) were 58% off, and 86% had the right sign. So rev-vdW-DF2 missed our pass mark (0.2 eV and 25%, with differences under 50% off and 85% right in sign). RPBE met it. Trends between faces are barely tested. No measured case had a halogen, a precursor or a large ligand, or was on Mo or a silicide.", "In all 26 whole reactions that were checked against tabulated enthalpies (of metal halides, carbonyls and RuO₄), all four methods put the way from the gaseous precursor to the film too far uphill, by a mean 1.6 to 1.9 eV a molecule (47% to 57% of the mean size). Their spread doesn't show this error, and how it's shared among the steps is unknown.", "A random 162 steps were searched again on PET-MAD alone, about three times as hard and from another seed. In rev-vdW-DF2 its top was over 0.1 eV lower (about 14% of a typical barrier) in 24, and that much higher in 11. Only 10 of the lower ones were converged saddles that lead to the products, and those were at most 0.5 eV lower.", "As a test of the program alone, VASP made r²SCAN+rVV10 single points on the same structures for 1099 steps of smaller fragments without spin. Its barriers differed from our DFT code's by a mean 0.004 eV (0.6% of their mean size), and by at most 0.03."], "outcome": "The top is a saddle that was converged on DFT's forces, with a negative curvature along its mode. DFT relaxations from its two sides gave the structures before and after it. Those could stop at 0.05 eV/Å, so either may be a shelf and no true minimum. The saddle's mode hardly changes the reacting Al–Cl distance, so it's mainly another motion, such as a turn, a slide or an approach to the slab.", "top_above_the_reactants_eV": {"rev-vdW-DF2": 0.01, "r²SCAN+rVV10": -0.03, "optB88-vdW": 0.02, "RPBE": 0.03, "range": "0.06 eV, of values near zero (0.05 eV without RPBE)"}, "top_above_the_free_molecule_eV": {"rev-vdW-DF2": -1.75, "r²SCAN+rVV10": -1.92, "optB88-vdW": -1.75, "RPBE": -0.74, "range": "1.18 eV, 77% of their mean size (0.17 eV without RPBE)", "signs": "agree"}, "reaction_energy_eV": {"rev-vdW-DF2": -0.42, "r²SCAN+rVV10": -0.65, "optB88-vdW": -0.31, "RPBE": -0.3, "range": "0.35 eV, 83% of their mean size (0.34 eV without RPBE)", "signs": "agree"}, "rates": {"about": "By transition-state theory, at kT/h over the highest in free energy of the top and the two sides, with no tunnelling, diffusion or count of equivalent paths. Where two fragments meet, a constant is per site, and is to be multiplied by both coverages. The adsorbate's atoms vibrate harmonically on a rigid slab, with imaginary modes and those under 50 cm⁻¹ raised to that, which understates the entropy of what is loosely bound.", "°C": [200, 300, 400], "forward": {"rev-vdW-DF2_zero_point_change_to_the_top_eV": -0.01, "rev-vdW-DF2_prefactor_over_the_top_at_300_°C_per_s": "1.7e+12", "log10_rate_constant_per_s": {"rev-vdW-DF2": [12.2, 12.2, 12.2], "r²SCAN+rVV10": [12.6, 12.5, 12.5], "optB88-vdW": [12.1, 12.1, 12.1], "RPBE": [12.0, 12.0, 12.1], "range": [0.6, 0.5, 0.4], "range_without_RPBE": [0.5, 0.4, 0.4]}}, "backward": {"rev-vdW-DF2_zero_point_change_to_the_top_eV": 0.0, "rev-vdW-DF2_prefactor_over_the_top_at_300_°C_per_s": "1.4e+12", "log10_rate_constant_per_s": {"rev-vdW-DF2": [7.7, 8.4, 9.0], "r²SCAN+rVV10": [5.5, 6.7, 7.5], "optB88-vdW": [8.6, 9.2, 9.6], "RPBE": [8.6, 9.2, 9.7], "range": [3.1, 2.5, 2.2], "range_without_RPBE": [3.1, 2.5, 2.1]}}, "from_the_gas": {"about": "Of an ideal gas that is trapped at every collision, and then either leaves or takes this step, on 15 sites a nm².", "collisions_per_site_and_s_at_10_Pa": [7600.0, 6900.0, 6400.0], "log10_chance_per_collision": {"rev-vdW-DF2": [0.0, 0.0, 0.0], "r²SCAN+rVV10": [0.0, 0.0, 0.0], "optB88-vdW": [0.0, 0.0, 0.0], "RPBE": [0.0, 0.0, -0.1], "range": [0.0, 0.0, 0.1], "range_without_RPBE": [0.0, 0.0, 0.0]}}}, "in_rev-vdW-DF2": {"apart": {"Al(CH3)Cl2*": "Al to 1 Al and 1 Co; Cl to 1 Al; Cl to 1 Co", "Al(CH3)Cl*": "Al to 2 Al and 1 Co; Cl to 1 Co", "Cl*": "Cl to 1 Al and 2 Co"}, "along_the_path": {"before": {"eV_against_the_top_on_the_structures_mesh": -0.01, "parting_Al1–Cl6_Å": 2.3, "bonded": "Al to 1 Al and 1 Co; Cl to 1 Al; Cl to 1 Co"}, "top": {"eV_against_the_top_on_the_structures_mesh": 0.0, "parting_Al1–Cl6_Å": 2.34, "bonded": "Al to 2 Al and 1 Co; Cl to 1 Al; Cl to 1 Co"}, "after": {"eV_against_the_top_on_the_structures_mesh": -0.43, "parting_Al1–Cl6_Å": 3.54, "bonded": "Al to 2 Al and 1 Co; Cl to 1 Al and 2 Co; Cl to 1 Co"}}, "at_the_top": {"bonds_to_the_slab_Å": {"Al1–Co(s)": [2.34], "Al1–Al(s)": [3.09, 3.12], "Cl6–Al(s)": [2.62], "Cl7–Co(s)": [2.36]}, "own_bonds_Å": {"Al1–C2": 1.96, "C2–H3": 1.1, "C2–H4": 1.1, "C2–H5": 1.1, "Al1–Cl6": 2.34, "Al1–Cl7": 2.36}, "bader_charge_e": -0.1, "bader_charges_e": {"Al1": 2.12, "C2": -0.71, "H3": 0.0, "H4": 0.01, "H5": 0.0, "Cl6": -0.81, "Cl7": -0.71}, "work_function_eV": {"clean": 5.0, "with_it": 5.22}, "d_band_centre_of_the_bonded_atoms_when_clean_eV": -0.72, "largest_move_of_a_slab_atom_Å": 0.15, "wavenumbers_cm-1": "11i 40 52 89 113 127 127 141 184 238 274 297 627 650 656 1166 1393 1395 2926 3005 3011", "structure_Å": "Al1 0.00 0.00 2.09; C2 1.23 -0.14 3.60; H3 1.89 0.75 3.63; H4 0.69 -0.20 4.55; H5 1.87 -1.03 3.51; Cl6 -1.39 1.83 2.52; Cl7 -1.43 -1.87 2.27; Al(s) -0.51 2.36 0.11; Al(s) -2.16 0.09 -0.12; Co(s) 0.33 0.09 -0.23; Co(s) -1.31 -2.23 -0.06"}}, "notes": ["No barrier was sought between the gas and its adsorbed state."], "run_times": ["a search for a fragment's poses with the learned potential PET-MAD (71 atoms): 596 s on 16 vCPUs (AMD EPYC).", "a search for a step's saddles with the learned potential PET-MAD (71 atoms): 1,398 s on 16 vCPUs (AMD EPYC).", "rev-vdW-DF2 search for a saddle and its ends in our DFT code, with the learned potential PET-MAD choosing the steps, 2 runs (71 atoms): 514 to 1,561 s each on 16 vCPUs (AMD EPYC).", "rev-vdW-DF2 relaxation of a slab in our DFT code (64 atoms): 17 s on 16 vCPUs (AMD EPYC).", "rev-vdW-DF2 single point on a slab in our DFT code, with a search for lower electronic states, 3 runs (64 to 71 atoms): 11 to 377 s each on 16 vCPUs (AMD EPYC).", "r²SCAN+rVV10 single point on a slab in our DFT code, with a search for lower electronic states, 2 runs (64 to 71 atoms): 66 to 186 s each on 16 vCPUs (AMD EPYC).", "optB88-vdW single point on a slab in our DFT code, with a search for lower electronic states, 2 runs (64 to 71 atoms): 23 to 52 s each on 16 vCPUs (AMD EPYC).", "RPBE single point on a slab in our DFT code, with a search for lower electronic states, 2 runs (64 to 71 atoms): 18 to 43 s each on 16 vCPUs (AMD EPYC).", "searches for saddles and their ends with a learned potential, and not DFT (71 atoms): 22 s on one shared H100.", "rev-vdW-DF2 force constants of an adsorbate by finite differences in our DFT code, 2 runs (71 atoms): 249 to 404 s each on 16 vCPUs (AMD EPYC)."]}